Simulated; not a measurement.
{"formula": "RhPd3Zn4", "space_group": "Pmmm", "property": "optical response and colour of a metal", "method": {"name": "r²SCAN", "program": "dft", "known_error": "In our tests on 21 metals, its reflectance near 633 nm missed the measured one by 4 percentage points in the median, but by 19 to 28 in copper, TiN and AuAl₂, and in an earlier test by 38 in VN."}, "notes": ["The spectrum is that of independent particles, without local fields or spin–orbit coupling. The free electrons' damping isn't calculated, but taken as 0.1 eV. The transitions between bands are smeared by 0.1 eV, and their lifetimes, which would smooth peaks and dips, are left out.", "A reflectance is a flat surface's at normal incidence, and the colour is that of its mirror reflection in daylight. They and ε are means over polarisations. The film is free-standing and has that mean ε, and the sunlight is AM1.5G. The sphere is far smaller than the wavelength, and a value for a range is a mean over photon energy.", "The lowest plasmon is taken as the first energy at which ε₁ rises through zero with an ε₂ under 2, or under 5 if that zero is sharp."], "structure": {"cell": {"a": 3.08, "b": 4.219, "c": 8.443}, "sites": [["Rh", "1a", 0, 0, 0], ["Pd", "1c", 0, 0, 0.5], ["Pd", "2r", 0, 0.5, 0.2523], ["Zn", "1f", 0.5, 0.5, 0], ["Zn", "1h", 0.5, 0.5, 0.5], ["Zn", "2s", 0.5, 0, 0.2446]], "relaxed_in": "r²SCAN", "starting_structure": "a calculated one from the Alexandria database"}, "values": {"unscreened_plasma_energy_of_free_electrons_eV": 5.63, "least_unscreened_plasma_energy_over_polarisations_eV": 5.29, "polarisation_of_plasmon_and_onset": "along a", "lowest_plasmon_eV": null, "interband_onset_eV": null, "reflectance_percent": {"450 nm": 50, "550 nm": 52, "633 nm": 58, "650 nm": 59}, "permittivity_at_633_nm": {"ε1": -5.7, "ε2": 15}, "interband_ε2": {"0.5 eV": 30, "0.75 eV": 21, "1 eV": 22, "1.25 eV": 22, "1.5 eV": 21, "2 eV": 15, "3 eV": 11, "5 eV": 7.0}, "plasmonic_quality_−ε1/ε2_at_633_nm": 0.37, "colour_CIELAB": {"L*": 78, "a*": 2, "b*": 3, "C*": 4}, "sunlight_absorbed_by_an_opaque_piece_percent": 38, "daylight_through_a_10_nm_film_percent": 31, "width_of_hyperbolic_range_eV": 0.0, "absorption_of_a_small_sphere_in_water_um2_per_um3": {"400 to 700 nm": 20, "700 to 1350 nm": 6.0}, "mean_interband_ε2_from_800_to_2500_nm": 22}, "ground_state": {"method": "r²SCAN", "program": "dft", "energy_above_hull_meV_per_atom": 0, "magnetic_order": "none"}, "notes_on_the_results": {"notes": ["The free electrons' plasma energy is 5.63 eV (6.3 along a, 5.3 along b and 5.3 along c). The plasmon is given for light polarised along a, where the crystal conducts best. That polarisation's ε₁ first rises through zero at 4.31 eV, but with an ε₂ of 4.7 that is too damped to count as a plasmon. With such a loss a zero counts only if its width is under a fifth of its energy, and this one's width is 1.80 eV. That polarisation has no plasmon up to 24 eV.", "Up to 8 eV, the mean ε₂ of the transitions between bands has a local peak of 7.4 at 5.1 eV. For light polarised along a, the ε₂ of the transitions between bands is already over 1 at 0.3 eV, the lowest energy that is looked at, so no onset is given.", "At 633 nm, depending on the polarisation, it reflects 60% along a, 58% along b and 56% along c, a contrast of 4 points.", "Between 0.5 and 5 eV, a small sphere of it in water absorbs with its most prominent peak at 4.12 eV, where its cross-section for each volume is 64 μm² per μm³ and ε is −0.82 + 5.2i for the polarisation that absorbs most. The sphere's plasmon needs ε₁ near −3.5 and a small ε₂.", "From 6.64 eV to 6.91 eV, ε₁ is negative for one polarisation and positive for another, and that is the widest of several such stretches. But to count as hyperbolic it has to be larger in size than ε₂ in both, and no such range is 0.05 eV wide. Within that stretch it comes nearest at 6.81 eV, where ε is −0.18 + 3.9i along a, 0.17 + 4.2i along b and 0.18 + 4.3i along c."]}, "run_times": {"this_property": ["r²SCAN single point with independent-particle optics (8 atoms, 528 k-points, 264-point k-mesh for the optics, 117 bands, k·p interpolation between the k-points): 2.2 min on 4 vCPUs (AMD EPYC)."]}}